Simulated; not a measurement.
{"formula": "In4Sb3As", "space_group": "P-43m", "property": "dilute substitutional solute", "of": {"solute": "Ga"}, "method": {"name": "r²SCAN+rVV10 supercell, relaxed in a fixed cell and corrected for its strain", "program": "dft", "known_error": "In pure non-magnetic metals, plain r²SCAN missed 22 measured heats of solution by 0.13 eV on average and up to 0.5, 32 changes of volume by 0.6 Å³ and up to 3.8, with transition metals' the worst, and 18 bindings with a vacancy by 0.07 eV and up to 0.2, and all three heats at saturation were 0.3 to 0.7 eV too high; no compound was checked."}, "notes": ["One atom of Ga took the place of one of In or As or Sb in a supercell of 48 atoms that repeats every 11.1 Å, and the atoms were relaxed in the fixed cell. Each of three unlike sites was calculated.", "No site between the atoms was calculated. Each relaxation kept its starting symmetry, so a lower form with less would have been missed. Zero-point motion and the entropy of vibrations are left out.", "The values leave out spin–orbit coupling."], "caution": "Some of these results are doubtful; see the notes after them.", "structure": {"cell": {"a": 6.413}, "sites": [["In", "4e", 0.2413, 0.2413, 0.2413], ["Sb", "3c", 0, 0.5, 0.5], ["As", "1a", 0, 0, 0]], "relaxed_in": "r²SCAN+rVV10", "starting_structure": "an ordered model of a disordered alloy, made by putting other elements into a structure from the Materials Project or the Crystallography Open Database and relaxing it with the learned potential PET-OMat"}, "values": {"replaces": "In", "heat_of_solution_from_its_element_eV": -0.34, "chemical_potential_of_the_replaced_atom_for_that_heat_from_its_element_eV": -0.4, "heat_of_solution_at_saturation_eV": 0.22, "change_of_volume_Å3_per_solute_atom": -13.0}, "ground_state": {"method": "r²SCAN+rVV10", "program": "dft", "energy_above_hull_meV_per_atom": 15, "magnetic_order": "none"}, "notes_on_the_results": {"notes": ["Its heat of solution on In is −0.34 eV, counted from α-Ga (space group Cmce), so dissolving it gives off heat. That is for the growth of the host that favours the solute most, with a chemical potential, counted from the element at 0 K, of −0.40 eV for In, in equilibrium with elemental Sb and solid InAs from the Materials Project. It would be 1.02 eV on As and 1.12 eV on Sb, in the growth that favours each. So those differences aren't site preferences. In a growth in which the host is poorest in In, the Ga prefers the site of In to that of As by 1.76 eV. In a growth in which the host is poorest in As, the Ga prefers the site of In to that of As by 0.95 eV. In a growth in which the host is poorest in Sb, the Ga prefers the site of In to that of As by 0.95 eV. At saturation the heat on In is 0.22 eV, with chemical potentials, counted from the elements at 0 K, of −0.56 eV for Ga and −0.40 eV for In, in equilibrium with solid InSb from the Materials Project and solid GaAs from the Materials Project. The higher that is, the less dissolves.", "Relaxing moves the nearest atoms: 1 As by 0.15 Å inwards; 3 Sb by 0.14 Å inwards on average. By the cell's stress and the host's bulk modulus, each atom of Ga would shrink the crystal by 13.0 Å³, or 39% of a mean atom's volume. For the fixed cell's strain, 0.01 eV has been taken off its energy there. No moment was put on the solute.", "Only the neutral solute was calculated. The host's bands only touch or overlap slightly, so the real crystal may have a gap, and a charged solute may then cost less.", "The remaining notes are on the crystal's structure and ground state.", "The ground state's bands, in r²SCAN+rVV10, touch or overlap only slightly, and that functional can close a real gap."]}, "run_times": {"this_property": ["Choice of a supercell: 3 s on 16 vCPUs (AMD EPYC).", "r²SCAN+rVV10 single point, 6 runs: from 30 s (8 atoms, 576 k-points) to 4.0 min (48 atoms, 96 k-points) on 16 vCPUs (AMD EPYC), summing to 11 min.", "r²SCAN+rVV10 relaxation in a fixed cell, 6 runs (48 atoms, 15 k-points): from 49 s (4 steps) to 84 s (6 steps) on 16 vCPUs (AMD EPYC), summing to 6.5 min.", "Together these used 4.7 vCPU-hours.", "Its runs, timed or not, include those on the perfect crystal, but not any shared ones behind its elements' energies and its competing phases."]}}